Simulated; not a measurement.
{"step": "Mo(CH2CHCH2)Cp(CO)2* → Mo(CH2CCH2)Cp(CO)2* + H*", "covered_by": "H*, 18 in the cell, or 10.8 a nm²", "abbreviations": {"Cp": "cyclopentadienyl, C5H5"}, "face": "Mo(321)", "about": "Part of a network of reactions for the thermal atomic layer deposition of Mo on itself. The slab was cut from the crystal at rev-vdW-DF2's lattice (a = 3.149 Å), and is 8.2 Å thick, with its lowest 45% of atoms held. It has narrow (110) terraces, between close-packed steps. In rev-vdW-DF2's tests of this slab with Cl, CO and an adatom, a finer k-mesh than the energies' moved an energy of adsorption by up to 0.02 eV (0.9%), a wider cell (where the site was the same) by 0.010 eV (0.5%), and more held layers by 0.007 eV (0.4%), where the percentages are of those energies' mean size.", "method": "Plane-wave PAW DFT in our DFT code. rev-vdW-DF2 made the structures and vibrations, from starts that learned potentials proposed, and r²SCAN+rVV10, optB88-vdW and RPBE are single points on those structures. optB88-vdW is close kin to rev-vdW-DF2, so their agreement shows little. RPBE has no dispersion, so it binds large fragments too weakly, to the slab and to each other. A star marks what is adsorbed. Energies are electronic, with no zero-point energy unless they say so. PET-MAD ran with D3 dispersion. The slab is Mo99, with its lowest 45 atoms held, in a cell of 1.67 nm² by 25 Å, with a dipole correction. Its k-mesh is 2×2 shifted for structures and 2×2 shifted for energies, which are extrapolated from a Gaussian smearing of 0.2 eV. Each energy had a search for lower electronic states. rev-vdW-DF2's also tested for a magnet, and the other methods have spin only where it found one. In a bond or a structure the slab's atoms are marked (s) and the layer's (l), and z is from the slab's highest atom under the layer alone. Atoms count as bonded within 1.22 times the sum of their covalent radii plus 0.1 Å, and hollows of different stacking aren't told apart. Wavenumbers are with the slab held still, so by the reduced mass the stretch of a bond to one of its atoms is too low, by up to about half where that atom is much the lighter. The layer is held still too, so the stretch of a heavy atom's bond to one of its light atoms can be several times too low. The layer's copies are spectators, and whatever the equation names is added to them. Every structure has that same count, which stay whole on the slab but are arranged anew, and its energy is taken against the layer alone, as its own search arranged it, which needn't be the lowest way. What is added can squeeze the spectators into the rest of a small cell, which can cost more than on a wide face at this coverage. Only a metal atom that is added, bare or in a complex, may bond to spectators, and not if one of its ligands is their like. Any other bond to one counts as another species, and so as another step. Whether such a layer would form, or last at a process's temperature, isn't tested here. Each reactant and product is at its lowest found, in a cell of its own with the whole layer. But Mo(CH2CHCH2)Cp(CO)2* was sought by landing the free molecule, so a lower form may lie behind a barrier. A path may pass through such a form, and the values still count from the given one.", "the_layer_alone_in_rev-vdW-DF2": {"copies_by_their_bonds": {"H to 2 Mo": 9, "H to 3 Mo": 9}}, "search": "The learned potential PET-MAD began 18 scans and 40 guesses with the bonds half made, tried tops in 64 further arrangements of the spectators, and refined the lowest. A further search put DFT's top on the clean face among the spectators. DFT tried only the lowest few paths, and a lower one may exist. Moves between sites, of the spectators too, are taken to be faster than the step.", "known_errors": ["Against 15 barriers of small molecules on Ru, Rh, Ir and NiAl, derived from measurements (three are those of functionals that match molecular beams, one of them RPBE), the mean absolute error was 0.41 eV (46% of the mean size) in rev-vdW-DF2, 0.50 (55%) in r²SCAN+rVV10, 0.35 (39%) in optB88-vdW and 0.16 (18%) in RPBE. On average rev-vdW-DF2 put the 7 from the gas 0.56 eV (77%) too low, the 5 splittings on the surface 0.29 eV (31%) too low and the 3 recombinations 0.28 eV (22%) too high. In rev-vdW-DF2, 29 differences between them of over 0.2 eV (0.87 on average) were 58% off, and 86% had the right sign. So rev-vdW-DF2 missed our pass mark (0.2 eV and 25%, with differences under 50% off and 85% right in sign). RPBE met it. Trends between faces are barely tested. No measured case had a halogen, a precursor or a large ligand, or was on Mo or a silicide.", "In all 26 whole reactions that were checked against tabulated enthalpies (of metal halides, carbonyls and RuO₄), all four methods put the way from the gaseous precursor to the film too far uphill, by a mean 1.6 to 1.9 eV a molecule (47% to 57% of the mean size). Their spread doesn't show this error, and how it's shared among the steps is unknown.", "That check is of clean faces. Among spectators only two values were checked, water's binding among O on Ru and CO's barrier to burning among O on Rh (with 0.44 of a layer, against the measured 0.5), and the mean absolute error was 0.18 eV (20% of the mean size) in rev-vdW-DF2, 0.33 (37%) in r²SCAN+rVV10, 0.18 (21%) in optB88-vdW and 0.27 (30%) in RPBE. These are too few for a pass.", "A lower arrangement may exist. A fragment that is no step's reactant has seldom had such a start.", "Of 161 random states and tops on covered faces, a search twice as long from another seed found one lower by over 0.1 eV for 29 (18%), by 1.12 eV at most, and only a higher one for 25. It found one for 1 of the 2 that had none.", "In 14 random cases with no spin in the narrower cells, VASP's r²SCAN+rVV10 gave the saddles' heights over their two ends within 0.008 eV of this program's on average (1.0% of their mean size), and 0.04 eV at worst."], "outcome": "The top is a saddle that was converged on DFT's forces, with a negative curvature along its mode. DFT relaxations from its two sides gave the structures before and after it. Those could stop at 0.05 eV/Å, so either may be a shelf and no true minimum.", "top_above_the_reactants_eV": {"covered": {"r²SCAN+rVV10": 0.25, "optB88-vdW": -0.08, "RPBE": -0.34}, "clean": {"rev-vdW-DF2": 0.78, "r²SCAN+rVV10": 0.8, "optB88-vdW": 0.54, "RPBE": 0.04}}, "top_above_the_free_molecule_eV": {"covered": {"r²SCAN+rVV10": -3.32, "optB88-vdW": -2.38, "RPBE": 0.4, "signs": "differ, but only by RPBE's"}, "clean": {"rev-vdW-DF2": -4.9, "r²SCAN+rVV10": -5.55, "optB88-vdW": -4.64, "RPBE": -2.31}}, "rise_of_the_top_from_the_clean_face_eV": {"r²SCAN+rVV10": 2.23, "optB88-vdW": 2.26, "RPBE": 2.71, "signs": "agree"}, "entrance": "PET-MAD pressed the molecule through the layer onto the slab and lifted it off in several ways, and DFT relaxed only the highest point of the lowest one or two, with the height of its centre held and springs that keep its bonds from stretching far, which can raise it. A point whose layer then moved by over 0.8 Å is passed over, so the easiest way in may be lower. It lay 2.3 Å from the slab, and at -0.33 eV against the free molecule in rev-vdW-DF2. So no clear barrier over the gas was seen, but the potential may hide one further in. The layer moved by up to 0.3 Å in that relaxation, so a point further in may lie higher.", "rates": {"about": "By transition-state theory, at kT/h over the highest in free energy of the top and the two sides, with no tunnelling, diffusion or count of equivalent paths. Where two fragments meet, a constant is per site, and is to be multiplied by both coverages. The adsorbate's atoms vibrate harmonically on a rigid slab, with imaginary modes and those under 50 cm⁻¹ raised to that, which understates the entropy of what is loosely bound. They leave out the layer's own vibrations and the entropy of its arrangements. The products apart have no energy here, so no rise to them is counted.", "°C": [200, 300, 400], "forward": {"rev-vdW-DF2_zero_point_change_to_the_top_eV": -0.06, "rev-vdW-DF2_prefactor_over_the_top_at_300_°C_per_s": "1.8e+13", "log10_rate_constant_per_s": {"rev-vdW-DF2": [11.8, 12.1, 12.4], "r²SCAN+rVV10": [11.3, 11.7, 12.0], "optB88-vdW": [13.0, 13.1, 13.1], "RPBE": [13.0, 13.1, 13.1], "range": [1.7, 1.4, 1.1], "range_without_RPBE": [1.7, 1.4, 1.1]}}, "from_the_gas": {"about": "Of an ideal gas that is trapped at every collision, and then either leaves or takes this step, on 15 sites a nm². It assumes a free way to where the path begins, which may be a ready hole in the layer, so the real chance may be orders of magnitude lower.", "collisions_per_site_and_s_at_10_Pa": [5000.0, 4600.0, 4200.0], "log10_chance_per_collision_if_the_way_in_is_free": {"rev-vdW-DF2": [0.0, 0.0, 0.0], "r²SCAN+rVV10": [0.0, 0.0, 0.0], "optB88-vdW": [0.0, 0.0, 0.0], "RPBE": [-14.6, -13.4, -12.6], "range": [14.6, 13.4, 12.6], "range_without_RPBE": [0.0, 0.0, 0.0]}}}, "in_rev-vdW-DF2": {"apart": {"Mo(CH2CHCH2)Cp(CO)2*": "Mo to 6 Mo; C to 3 Mo (×3); H to 1 Mo (×3); C to 1 Mo (×5); C to 2 Mo (×2); O to 1 Mo (×2)", "H*": "H to 2 Mo"}, "along_the_path": {"before": {"eV_against_the_top_on_the_structures_mesh": -0.05, "parting_C5–H6_Å": 1.23, "bonded": "Mo to 2 Mo; C to 2 Mo (×2); C to 1 Mo; H to 1 Mo; C to 3 Mo (×2); O to 2 Mo (×2)"}, "top": {"eV_against_the_top_on_the_structures_mesh": 0.0, "parting_C5–H6_Å": 1.5, "bonded": "Mo to 2 Mo; C to 2 Mo (×2); C to 1 Mo; H to 2 Mo; C to 3 Mo (×2); O to 2 Mo (×2)"}, "after": {"eV_against_the_top_on_the_structures_mesh": -0.34, "parting_C5–H6_Å": 2.33, "bonded": "Mo to 4 Mo; C to 2 Mo (×2); C to 1 Mo; H to 2 Mo; C to 3 Mo (×2); O to 2 Mo (×2)"}}, "at_the_top": {"bonds_to_the_slab_Å": {"Mo1–Mo(s)": [2.84, 3.19], "C2–Mo(s)": [2.4, 2.7], "C5–Mo(s)": [2.23], "H6–Mo(s)": [1.91, 2.1], "C7–Mo(s)": [2.23, 2.5], "C20–Mo(s)": [2.21, 2.3, 2.42], "O21–Mo(s)": [2.13, 2.23], "C22–Mo(s)": [2.1, 2.32, 2.53], "O23–Mo(s)": [2.14, 2.25]}, "own_bonds_Å": {"Mo1–C5": 2.23, "C2–C5": 1.45, "Mo1–H6": 2.13, "C5–C7": 1.47, "Mo1–C10": 2.38, "Mo1–C12": 2.4, "C10–C12": 1.42, "Mo1–C14": 2.37, "C12–C14": 1.42, "Mo1–C16": 2.32, "C14–C16": 1.43, "Mo1–C18": 2.33, "C10–C18": 1.43, "C16–C18": 1.42, "Mo1–C20": 2.12, "C20–O21": 1.4, "Mo1–C22": 2.02, "C22–O23": 1.36}, "bader_charge_e": -2.6, "bader_charges_e": {"Mo1": 1.32, "C2": -0.28, "C5": -0.36, "C7": -0.35, "C10": -0.12, "C12": -0.1, "C14": -0.12, "C16": -0.12, "C18": -0.12, "C20": -0.33, "O21": -1.07, "C22": -0.23, "O23": -1.09}, "work_function_eV": {"the_layer_alone": 5.09, "with_it": 4.11}, "wavenumbers_cm-1": "565i 76 77 97 118 147 167 182 237 252 265 282 299 308 315 317 337 357 384 408 414 448 464 472 527 574 582 590 600 626 708 812 818 821 826 841 853 857 863 908 915 928 945 953 994 1004 1031 1048 1053 1085 1118 1145 1199 1242 1355 1359 1379 1398 1414 1420 2848 2974 2980 3062 3140 3143 3153 3158 3166", "to_the_nearest_spectators_Å": ["H4–H(l) 2.20", "H17–H(l) 2.35", "H9–H(l) 2.49"], "structure_Å": "Mo1 0.00 0.00 1.67; C2 -1.45 -3.10 1.85; H3 -1.41 -3.89 2.61; H4 -2.44 -2.64 1.73; C5 -0.31 -2.20 1.82; H6 -0.43 -1.67 0.43; C7 0.99 -2.88 1.95; H8 1.03 -3.81 2.54; H9 1.88 -2.26 2.21; C10 1.38 -0.09 3.62; H11 2.27 -0.70 3.66; C12 0.07 -0.46 4.03; H13 -0.23 -1.43 4.42; C14 -0.80 0.64 3.81; H15 -1.87 0.67 3.99; C16 -0.02 1.71 3.25; H17 -0.39 2.69 2.97; C18 1.32 1.25 3.12; H19 2.15 1.82 2.72; C20 1.77 -0.02 0.50; O21 2.98 -0.27 1.14; C22 -1.50 1.17 1.00; O23 -2.37 2.05 1.57; Mo(s) -1.97 0.25 -0.83; Mo(s) 0.37 1.59 -0.65; Mo(s) 0.05 -3.48 0.02; Mo(s) -2.18 -4.92 0.00; Mo(s) 0.00 -1.37 -1.61; Mo(s) 2.47 -2.17 0.07; Mo(s) 2.35 0.03 -1.64; Mo(s) 4.78 -0.54 0.03; Mo(s) -1.60 3.26 -0.01; Mo(s) -4.01 1.92 0.03; H(l) -2.69 -1.46 -0.10; H(l) -0.63 4.29 1.27; H(l) 3.79 -3.20 0.93"}}, "notes": ["Where a top lies below the reactants or the products, the barrier is only the rise to the higher of those.", "In RPBE the reactant lies above the free molecule at this structure, so barriers and rates from that state mean little there."], "doubts": ["Some of these results are doubtful; see the notes after them."], "notes_on_the_results": {"doubts": ["Mo(CH2CHCH2)Cp(CO)2* has a ring that lies on the surface, and holds its Mo by only one carbon, so it's well on the way to splitting.", "Mo(CH2CHCH2)Cp(CO)2* on the clean face has a ring that lies on the slab, and holds its Mo by only one carbon, so it's well on the way to splitting.", "In rev-vdW-DF2 1 of 5 starts of Mo(CH2CHCH2)Cp(CO)2* on the clean face didn't stay as they were. The lowest of those became MoCp(CO)2* + CH2CHCH2*, 0.60 eV above the given state, which may be short-lived."]}, "run_times": ["a search for a fragment's layers with the learned potential PET-MAD (139 atoms): 1,909 s on 16 vCPUs (AMD EPYC).", "anneals by molecular dynamics, and relaxations with a learned potential, and not DFT (117 atoms): 124 s on one shared H100.", "relaxations with a learned potential, and not DFT (117 atoms): 2 s on one shared H100.", "rev-vdW-DF2 relaxation of a slab in our DFT code, 4 runs (117 atoms): 101 to 269 s each on 16 vCPUs (AMD EPYC, Intel Xeon).", "rev-vdW-DF2 single point on a slab in our DFT code, with a search for lower electronic states, 4 runs (117 to 140 atoms): 66 to 1,099 s each on 16 vCPUs (AMD EPYC, Intel Xeon).", "a search for a fragment's poses with the learned potential PET-MAD (122 atoms): 4,320 s on 16 vCPUs (Intel Xeon).", "a search for a step's saddles with the learned potential PET-MAD, 3 runs (122 to 140 atoms): 776 to 2,935 s each on 16 vCPUs (AMD EPYC, Intel Xeon).", "a search for a fragment's poses among spectators with the learned potential PET-MAD (140 atoms): 3,074 s on 16 vCPUs (Intel Xeon).", "rev-vdW-DF2 search for a saddle and its ends in our DFT code, with the learned potential PET-MAD choosing the steps, 3 runs (140 atoms): 1,220 to 1,911 s each on 16 vCPUs (AMD EPYC, Intel Xeon).", "r²SCAN+rVV10 single point on a slab in our DFT code, with a search for lower electronic states, 2 runs (117 to 140 atoms): 314 to 323 s each on 16 vCPUs (AMD EPYC).", "optB88-vdW single point on a slab in our DFT code, with a search for lower electronic states, 2 runs (117 to 140 atoms): 72 to 126 s each on 16 vCPUs (AMD EPYC, Intel Xeon).", "RPBE single point on a slab in our DFT code, with a search for lower electronic states, 2 runs (117 to 140 atoms): 69 to 104 s each on 16 vCPUs (AMD EPYC, Intel Xeon).", "rev-vdW-DF2 force constants of an adsorbate by finite differences in our DFT code, 4 runs (140 atoms): 1,811 to 2,761 s each on 16 vCPUs (AMD EPYC, Intel Xeon)."]}